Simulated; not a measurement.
{"formula": "Ba4Ta2O9", "space_group": "P-3c1", "property": "refractive index and optical absorption", "method": {"name": "r²SCAN by independent particles, moved to HSE06's gap, without excitons, local fields, phonons or spin–orbit coupling", "program": "dft", "known_error": "In our tests on 54 crystals with direct gaps over 1.2 eV, it missed the refractive index measured below the gap by 3% on average, while Abbe numbers were about a quarter too high, and absorption near the edge was often only half the measured."}, "notes": ["The onsets share the error of HSE06's gap. In our tests on 35 oxides of early transition metals to which it gave over 4 eV, HSE06's gap was always wider than the measured one, mostly an edge of absorption, by 1.0 eV on average.", "Coordinates of k are in the reciprocal axes of the conventional cell.", "The remaining notes are on the crystal's structure and ground state.", "In a wide-gap oxide of Ti, V, Nb, Ta, Mo or W, the gap in r²SCAN is typically 0 to 15% below the measured edge of absorption, by our tests."], "caution": "The crystal's structure or ground state is in some doubt; see the notes after the results.", "values": {"refractive_index_at_long_wavelengths": 1.93, "electronic_permittivity": 3.73, "refractive_index_at_589_nm": 1.97, "refractive_index_at_589_nm_by_polarisation": {"across c": 1.99, "along c": 1.92}, "birefringence_at_long_wavelengths": 0.07, "birefringence_at_589_nm": 0.075, "abbe_number": 39, "onset_of_direct_absorption_at_1_per_μm_eV": 5.43, "onset_above_band_gap_eV": 0.22, "onset_of_direct_absorption_at_10_per_μm_eV": 6.07, "direct_absorption_at_589_nm_per_μm": 0, "efficiency_of_an_ideal_solar_cell_0.5_μm_thick_by_direct_absorption_percent": 0.0}, "structure": {"cell": {"a": 6.198, "c": 15.593}, "sites": [["Ba", "4d", "1/3", "2/3", 0.0323], ["Ba", "4d", "1/3", "2/3", 0.2931], ["Ta", "4c", 0, 0, 0.1512], ["O", "6f", 0.2351, 0, 0.25], ["O", "12g", 0.0426, 0.2967, 0.9038]], "relaxed_in": "r²SCAN", "starting_structure": "a calculated one from the Materials Project"}, "ground_state": {"method": "r²SCAN", "program": "dft", "energy_above_hull_meV_per_atom": 85, "magnetic_order": "none"}, "notes_on_the_results": {"notes": ["Every transition is moved up by 1.02 eV, which makes the least direct gap 5.33 eV, as in HSE06. The band gap in HSE06 is 5.21 eV, and without phonons nothing is absorbed between the two.", "The transition across r²SCAN's least direct gap, at a point near k = (0.44, 0, 0.11), is weak: its Kane energy 2|p|²/m is 0.04 eV, as a mean over polarisations (0.05 across c and 0.01 along c). That is summed over the 2 transitions within about 0.03 eV of the lowest. The first transition at that point whose mean Kane energy is 1 eV or more lies 1.20 eV higher.", "Some polarisation reaches 1 per μm at 5.40 eV, and at 5.61 eV all of them do, a spread of 0.20 eV. By axis, it is first reached at 5.40 eV across c and 5.61 eV along c. In between, the strongest absorption falls back to 1.1 per μm, at 5.48 eV.", "Up to 12 eV, the mean ε₂, smoothed by 0.1 eV, has peaks of 5.6 at 7.1 eV and 4.8 at 9.3 eV.", "The remaining notes are on the crystal's structure and ground state.", "The crystal lies 85 meV per atom above another structure of this formula, one from the Materials Project in space group P6_3/m."]}, "run_times": {"this_property": ["HSE06 single point with band energies (30 atoms, 9 k-points, bands at 6 k-points): 37 s on 16 vCPUs (AMD EPYC).", "r²SCAN single point with independent-particle optics (30 atoms, 50 k-points, 284 bands, k·p interpolation between the k-points): 2.4 min on 4 vCPUs (AMD EPYC).", "r²SCAN single point with independent-particle optics (30 atoms, 50 k-points, 1 k-point for the optics, 117 empty bands): 38 s on 4 vCPUs (AMD EPYC).", "Together these used 22 vCPU-minutes."]}}